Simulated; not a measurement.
{"formula": "CsRbNaBi", "space_group": "P6_3mc", "property": "band gap", "method": {"name": "HSE06, without phonons or spin–orbit coupling, but for the values that name the coupling", "program": "dft", "known_error": "In our tests on 56 compounds of Tl, Pb or Bi, HSE06 without spin–orbit coupling missed the measured gap by 0.5 eV on average, and was usually too wide."}, "notes": ["The change that spin–orbit coupling makes to the gap is from HSE06 made self-consistent with it.", "In our tests on 16 gaps under 4 eV, HSE06 with the coupling was 0.2 eV narrower than measured on average, and it can be 1 eV narrower in an ionic crystal."], "caution": "Some of these results are doubtful; see the notes after them.", "structure": {"cell": {"a": 5.825, "c": 12.158}, "sites": [["Cs", "2b", "1/3", "2/3", 0], ["Rb", "2b", "1/3", "2/3", 0.3278], ["Na", "2a", 0, 0, 0.1707], ["Bi", "2b", "1/3", "2/3", 0.6673]], "relaxed_in": "r²SCAN+rVV10", "starting_structure": "a calculated one from the Open Quantum Materials Database"}, "values": {"band_gap_eV": 0.47, "gap_type": "direct", "valence_top_at": "Γ", "conduction_bottom_at": "Γ", "least_direct_gap_eV": 0.47, "band_gap_with_spin_orbit_eV": 0.0}, "ground_state": {"method": "r²SCAN+rVV10", "program": "dft", "energy_above_hull_meV_per_atom": 10, "band_gap_eV": 0.37, "band_gap_with_spin_orbit_eV": 0.0, "magnetic_order": "none"}, "notes_on_the_results": {"notes": ["With the coupling, any gap is under 0.05 eV.", "The remaining notes are on the crystal's structure and ground state.", "Another structure of this formula, one from OQMD in space group P-3m1, lies 6 meV per atom below the crystal."]}, "run_times": {"this_property": ["HSE06 single point with band energies, 3 runs (8 atoms): from 30 s (18 k-points, bands at 3 k-points) to 87 s (75 k-points, bands at 6 k-points) on 16 vCPUs (Intel Xeon), summing to 2.6 min.", "HSE06+SOC single point (8 atoms, 32 k-points): 1.7 min on 16 vCPUs (Intel Xeon).", "HSE06+SOC single point with band energies (8 atoms, 32 k-points, bands at 3 k-points): 5.6 min on 16 vCPUs (Intel Xeon).", "Together these used 2.7 vCPU-hours."]}}